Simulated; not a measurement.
{"formula": "Rb2IrCl2F4", "space_group": "C2/m", "property": "band gap", "method": {"name": "HSE06, without phonons or spin–orbit coupling", "program": "The DFT code (and the DFT code for the ground state's spin–orbit coupling)", "known_error": "In our one test on a magnet of a 4d or 5d metal HSE06's gap was about 2 eV wider than the measured one, and in 44 magnetic insulators of 3d metals it missed by 0.7 eV on average."}, "notes": ["Whether the gap is direct is judged in the zone of the magnetic cell, which is twice as large as the crystal's primitive cell and folds its bands.", "Spin–orbit coupling, which is left out, may change this gap.", "An atomic sphere holds only a third to three quarters of a 4d or 5d ion's spin.", "The remaining notes are on the crystal's structure and ground state.", "The magnetic orders were compared without spin–orbit coupling, which is strong on Ir, and can change which is lowest.", "r²SCAN can choose the wrong magnetic order, or give one to a crystal that really has none."], "caution": "The crystal's structure or ground state is in some doubt; see the notes after the results.", "values": {"band_gap_eV": 2.22, "gap_type": "direct", "least_direct_gap_eV": 2.22, "band_gap_with_spin_orbit_eV": null, "sizes_of_the_largest_moments_within_atomic_spheres_μB": {"Ir": 0.55}}, "structure": {"cell": {"a": 11.791, "b": 6.257, "c": 5.117, "beta": 92.41}, "sites": [["Rb", "4i", 0.3604, 0, 0.3235], ["Ir", "2a", 0, 0, 0], ["Cl", "4i", 0.1779, 0, 0.8128], ["F", "8j", 0.0545, 0.2255, 0.2322]], "relaxed_in": "r²SCAN", "starting_structure": "a calculated one from the Alexandria database"}, "ground_state": {"method": "r²SCAN", "program": "The DFT code, and the DFT code for spin–orbit coupling, in r²SCAN's locally collinear form", "energy_above_hull_meV_per_atom": 32, "band_gap_eV": 0.77, "band_gap_with_spin_orbit_eV": 0.78, "magnetic_order": "antiferromagnetic", "kind_of_order_is_decided_in_this_method": false}, "notes_on_the_results": {"notes": ["HSE06 with spin–orbit coupling isn't set up here for magnets. The change that the coupling makes in r²SCAN would leave a gap of 2.23 eV, but what it does to this partly filled shell there needn't hold in HSE06.", "The remaining notes are on the crystal's structure and ground state.", "The magnetic order is undecided, since the lowest states are too close to rank with confidence.", "The gap depends on the order: in r²SCAN and on the same k-points, another state, with a net moment of 1.0 μB per formula unit, has a gap that is 0.10 eV narrower.", "Spin–orbit coupling takes the ground state's largest spin moment from 0.52 to 0.34 μB.", "The two runs' gaps are 0.81 eV with the coupling and 0.80 eV without it, and the gap that is given adds that change to the ground state's own. The spins' common axis was held where it started, and another may be lower in energy.", "With spin–orbit coupling, Ir's spin density can point many ways within each atom, and r²SCAN has no unique form for that. The run with it takes the locally collinear form, which follows the spin's direction at each point. The gap and Ir's spin can depend strongly on that choice, and on the code. The projected form, which is the DFT code's default and takes only the spin along one axis, tends to give narrower gaps, and the multicollinear form wider ones. None is known to be the most accurate."]}, "run_times": {"this_property": ["HSE06 single point with band energies (18 atoms, 24 k-points, bands at 4 k-points, spin-polarised): 71 s on 16 vCPUs (Intel Xeon)."]}}